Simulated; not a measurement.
{"formula": "Ca3BCNBr2", "space_group": "Pnma", "property": "spin–orbit splittings at the band edges", "method": {"name": "r²SCAN with spin–orbit coupling", "program": "dft", "known_error": "In our tests on 11 semiconductors with no atom heavier than tellurium, r²SCAN's split-off energies were typically 5% under the measured ones (in Carrier and Wei, arXiv:cond-mat/0403409), while its gaps are usually too narrow, and its spin splittings have had only one test against measurement (Sakano et al., arXiv:1205.3005)."}, "notes": ["The bands, and so the gap, were made self-consistent with spin–orbit coupling, with no atom moved.", "The crystal has an inversion, which with time reversal keeps every level twofold, so no band's spins are split.", "The remaining notes are on the crystal's structure and ground state.", "The gap in r²SCAN is typically 20 to 30% too narrow, by our tests."], "values": {"r²SCAN_gap_without_the_coupling_eV": 2.54, "r²SCAN_gap_with_the_coupling_eV": 2.54, "valence_top_at": "Γ", "conduction_bottom_at": "Γ", "valence_spin_splitting_meV": 0, "valence_spin_splitting_coefficient_α_eV_Å": 0, "conduction_spin_splitting_meV": 0, "conduction_spin_splitting_coefficient_α_eV_Å": 0}, "structure": {"cell": {"a": 14.505, "b": 3.899, "c": 11.354}, "sites": [["Ca", "4c", 0.1039, 0.25, 0.1452], ["Ca", "4c", 0.3062, 0.25, 0.2961], ["Ca", "4c", 0.3564, 0.25, 0.9302], ["B", "4c", 0.2578, 0.25, 0.5963], ["C", "4c", 0.2951, 0.25, 0.715], ["N", "4c", 0.2287, 0.25, 0.4828], ["Br", "4c", 0.0606, 0.25, 0.8952], ["Br", "4c", 0.4884, 0.25, 0.1377]], "relaxed_in": "r²SCAN", "starting_structure": "a calculated one from the Materials Project"}, "ground_state": {"method": "r²SCAN", "program": "dft", "energy_above_hull_meV_per_atom": 0, "magnetic_order": "none"}, "notes_on_the_results": {"notes": ["Without the coupling, neither edge is a threefold level that lies clear of the other bands, so no split-off energy is given."]}, "run_times": {"this_property": ["r²SCAN+SOC single point with band energies (32 atoms, 20 k-points, with a search for the band edges over many further k-points): 76 s on 16 vCPUs (Intel Xeon)."]}}